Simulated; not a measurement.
{"formula": "SrCaHfTiO6", "space_group": "F-43m", "property": "relaxed structure and formation energy", "method": {"name": "r²SCAN", "program": "dft", "known_error": "On oxides and halides in our tests, it missed measured formation enthalpies by 0.07 eV per atom and volumes by 1% on average. Its competing phases and elements may have used one too. Put on one zero, their energies agreed within 0.13 meV per atom in nine of ten, but about one magnetic run in fifty ended in another state."}, "notes": ["A learned potential took the relaxation's first steps, and DFT finished it. No distortion of lower symmetry was looked for, except any that an order of spins or orbitals brings, so the crystal may be unstable against one.", "The values with spin–orbit coupling rest on a further run, with no atom moved. All the others leave it out.", "The hull is built from a list of measured and predicted phases of these elements, in the same method. Most of those were relaxed by a learned potential and then loosely by DFT, which in a few left the potential's cell as it was.", "In our tests the cohesive energies of 22 transition metals missed by 0.4 eV per atom on average, and a compound carries its elements' errors in proportion.", "Our list of phases has no other structure of this formula, so none was compared.", "The relaxed crystal is itself among the listed phases, one from the Materials Project.", "In a wide-gap oxide of Ti, V, Nb, Ta, Mo or W, the gap in r²SCAN is typically 0 to 15% below the measured edge of absorption, by our tests."], "structure": {"cell": {"a": 7.976}, "sites": [["Sr", "4a", 0, 0, 0], ["Ca", "4b", 0.5, 0.5, 0.5], ["Hf", "4c", 0.25, 0.25, 0.25], ["Ti", "4d", 0.75, 0.75, 0.75], ["O", "24g", 0.5066, 0.25, 0.25]], "relaxed_in": "r²SCAN", "before_relaxation": {"source": "a calculated one from the Alexandria database", "space_group": "F-43m", "cell": {"a": 8.036}, "sites": [["Sr", "4a", 0, 0, 0], ["Ca", "4b", 0.5, 0.5, 0.5], ["Hf", "4c", 0.25, 0.25, 0.25], ["Ti", "4d", 0.75, 0.75, 0.75], ["O", "24g", 0.506, 0.25, 0.25]]}}, "values": {"formation_energy_eV_per_atom": -3.474, "energy_above_hull_meV_per_atom": 79, "cohesive_energy_eV_per_atom": 6.67, "band_gap_eV": 3.03, "gap_is_direct": true, "least_direct_gap_eV": 3.03, "density_g_per_cm3": 5.89, "volume_Å3_per_atom": 12.69, "magnetic_order": "none", "formation_energy_with_spin_orbit_eV_per_atom": -3.474, "band_gap_with_spin_orbit_eV": 3.0, "least_direct_gap_with_spin_orbit_eV": 3.0, "dimensions_of_bonding": 3, "is_polar": false, "nearest_neighbours_Å": {"Ti–O": 1.94, "Hf–O": 2.05, "Ca–O": 2.82, "Sr–O": 2.82}, "neighbours": {"Sr": "12 O at 2.82 Å [SrO₁₂ cuboctahedron]", "Ca": "12 O at 2.82 Å [CaO₁₂ cuboctahedron]", "Hf": "6 O at 2.05 Å [HfO₆ octahedron]", "Ti": "6 O at 1.94 Å [TiO₆ octahedron]", "O": "1 Ti at 1.94 Å, 1 Hf at 2.05 Å (Ti–O–Hf 180°), 2 Ca at 2.82 Å and 2 Sr at 2.82 Å"}, "shortest_distances_of_other_pairs_Å": {"Sr–Hf": 3.45, "Sr–Ti": 3.45, "Ca–Hf": 3.45, "Ca–Ti": 3.45, "Sr–Ca": 3.99, "Hf–Ti": 3.99}, "lowest_mixture_of_other_formulas": [{"formula": "CaHfO3", "space_group": "Pnma", "share_of_atoms": 0.5, "formation_energy_eV_per_atom": -3.654, "structure_is_from": "the Materials Project"}, {"formula": "SrTiO3", "space_group": "I4/mcm", "share_of_atoms": 0.5, "formation_energy_eV_per_atom": -3.454, "structure_is_from": "the Materials Project"}], "energy_above_that_mixture_meV_per_atom": 79}, "notes_on_the_results": {"notes": ["Through its 12 O, Sr shares faces with 6 Ca, 4 Hf and 4 Ti, and corners with 12 Sr. Through its 12 O, Ca shares faces with 6 Sr, 4 Hf and 4 Ti, and corners with 12 Ca. Through its 6 O, Hf shares faces with 4 Sr and 4 Ca, and corners with 6 Ti. Through its 6 O, Ti shares faces with 4 Sr and 4 Ca, and corners with 6 Hf.", "The formation energy is relative to fcc Sr (ferromagnetic in r²SCAN, unlike the real metal; the moments lower that metal by about 8 meV per Sr atom), fcc Ca, hcp Hf, ω-Ti (lower in r²SCAN than its usual form) and O₂ molecules.", "No moments survive from a start with parallel spins.", "The band gap is direct, at Γ."]}, "run_times": {"relaxation_and_ground_state": ["The learned potential PET-MAD, first guess at the structure, which DFT may not use (10 atoms): 14 s on 4 vCPUs (AMD EPYC).", "r²SCAN single point, 3 runs (10 atoms): from 6 s (4×4×4 k-mesh) to 12 s (4×4×4 k-mesh, spin-polarised) on 4 vCPUs (AMD EPYC), summing to 27 s.", "r²SCAN relaxation (10 atoms, 4×4×4 k-mesh, 4 steps): 12 s on 4 vCPUs (AMD EPYC).", "r²SCAN single point with band energies, 2 runs (10 atoms, 4×4×4 k-mesh): 6 s (bands at 2 k-points) and 13 s (bands at 32 k-points) on 4 vCPUs (AMD EPYC).", "r²SCAN+SOC single point with band energies (10 atoms, 4×4×4 k-mesh, bands at 5 k-points): 15 s on 4 vCPUs (AMD EPYC).", "Together these used 5.8 vCPU-minutes."]}}